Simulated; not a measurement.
{"formula": "CuScSb2S5", "space_group": "Cmc2_1", "property": "point defect", "of": {"defect": "F on S's site", "site": ["S", "4a", 0, 0.1524, 0.4346]}, "method": {"name": "HSE06 supercell at one k-point, with the atoms held where r²SCAN+rVV10 left them after a search in PBEsol, and corrected for its size", "program": "VASP 6.6.1, with our DFT code for the band gap and the permittivities, and pydefect 0.10.1 for the correction"}, "notes": ["Only the nearest neighbours are listed, so longer bonds may be left out.", "The remaining notes are on the crystal's structure and ground state.", "r²SCAN+rVV10 puts Cu's and Ag's filled d levels too high, so such a compound's gap is typically 0.6 to 1.1 eV too narrow, and can close."], "values": {"host_band_gap_eV": 1.58, "stable_charges": [1, -1], "transition_levels": [{"charges": "+1/-1", "above_valence_band_eV": 1.2, "below_conduction_band_eV": 0.38}]}, "structure": {"cell": {"a": 3.777, "b": 17.925, "c": 11.718}, "sites": [["Cu", "4a", 0, 0.0737, 0], ["Sc", "4a", 0, 0.2997, 0.4495], ["Sb", "4a", 0, 0.3491, 0.7845], ["Sb", "4a", 0, 0.4123, 0.1866], ["S", "4a", 0, 0.0058, 0.163], ["S", "4a", 0, 0.1524, 0.4346], ["S", "4a", 0, 0.189, 0.0922], ["S", "4a", 0, 0.2115, 0.795], ["S", "4a", 0, 0.4412, 0.395]], "relaxed_in": "r²SCAN+rVV10", "starting_structure": "a calculated one from the Alexandria database"}, "ground_state": {"method": "r²SCAN+rVV10", "program": "our DFT code", "energy_above_hull_meV_per_atom": 16, "magnetic_order": "none"}, "notes_on_the_results": {"notes": ["Charges from +1 to −1 were calculated, in a supercell of 54 atoms whose images lie 10.6 Å apart. There, at one mean-value k-point, away from Γ, VASP relaxed 13 defect structures with PBEsol, and then, with r²SCAN+rVV10, the best at each charge that the defect held. A relaxation stops, often at its first step in the second functional, once it is predicted to gain under 4 meV more in the first or 8 meV in the second, and that gain is counted. One that runs out of steps may have up to 50 meV left. The size correction (after Kumagai and Oba) uses a static permittivity of 13 to 40 by axis. Of three sites it is on the one that is lowest at a charge of +1, by 0.19 and 0.70 eV in PBEsol. Its other charges were started only there, and on another site its levels may differ. Of the five sites that S has, only three were calculated.", "VASP then ran HSE06 on three of the defect's structures and on the perfect cell, with the atoms held. Those are the states that were stable in r²SCAN or might become so, and the hybrid hasn't tested any other charge. The valence-band top is the perfect cell's highest level, moved by r²SCAN's step from its k-point to the true top, and the gap of 1.6 eV is HSE06's by our DFT code. These values leave out spin–orbit coupling, which narrows the ground state's gap by 0.02 eV.", "As the Fermi level rises through the gap, the defect's charge goes from +1 to −1. (+1/−1) lies 1.20 eV above the valence-band top and 0.38 eV below the conduction-band bottom. It takes more than one electron at once (negative U), and there the charge 0 lies 0.20 eV higher.", "Counting from the valence-band top, the study from r²SCAN+rVV10's energies, in the same gap, has (+1/−1) at 1.14 eV.", "At a charge of +1, it has 1 Sc at 2.04 Å and 2 Sb at 2.64 to 2.71 Å, where S had 2 Sb at 2.58 Å and 1 Sc at 2.65 Å, and lies 0.6 Å off the site. At a charge of −1, it has 1 Sc at 1.96 Å, where S had 2 Sb at 2.58 Å and 1 Sc at 2.65 Å (of which 2 Sb are now 2.89 to 3.37 Å away), and lies 1.0 Å off the site."], "on_the_method": {"known_error": "Twenty donors' levels were 0.13 eV from measured ones on average, but the eight deeper than 0.1 eV were 0.3 off and the worst 1.2."}}, "run_times": {"this_property": ["Our DFT code, r²SCAN single point, 2 runs (18 atoms): 16 s (24 k-points) and 47 s (120 k-points) on 4 vCPUs (AMD EPYC).", "Our DFT code, r²SCAN single point with band energies, 2 runs (18 atoms, 81 k-points): 16 s (bands at 16 k-points) and 26 s (bands at 86 k-points) on 16 vCPUs (AMD EPYC).", "Our DFT code, HSE06 single point with band energies (18 atoms, 60 k-points, bands at 2 k-points): 2.4 min on 32 vCPUs (Intel Xeon).", "Our DFT code, r²SCAN single point with band energies (18 atoms, 81 k-points, bands at 4 k-points): 25 s on 4 vCPUs (Intel Xeon).", "Our DFT code, r²SCAN DFPT Γ-point phonons, permittivity and Born charges with their ground state (18 atoms, 81 k-points, further k-points of its own for the field's response): 2.3 min on 16 vCPUs (Intel Xeon).", "pydefect, finite-size charge corrections, 14 runs: 2 to 3 s each on 4 vCPUs, summing to 31 s.", "Its runs, timed or not, include those on the perfect crystal, and the semilocal search for the defect's structures."]}}